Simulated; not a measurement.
{"formula": "Sr2TaIr4Ge3", "space_group": "P-4m2", "property": "Bader charges", "method": {"name": "r²SCAN, with Bader's analysis of the density", "program": "our DFT code", "known_error": "In our tests on over 100 crystals, our DFT code's and VASP's mean charges of an element differed by 0.01 e in the median, and by about 0.3 e at most, in perchlorates, where our DFT code's match a calculation with all the electrons."}, "notes": ["Sites are numbered by element in the order of the structure's list, and are given only where an element's atoms differ by 0.05 e or more.", "A Bader charge is not an oxidation state: in a salt it's usually smaller, and in an alloy it also counts how the atoms share the space.", "Our own script averages the atoms' charges, and gives any maximum of the density on a bond between two like atoms of a non-metal or metalloid to those atoms.", "Electrons between the atoms, as in an electride, count as an atom's unless the density has a maximum there.", "The values leave out spin–orbit coupling."], "values": {"mean_charges_e": {"Sr": 1.39, "Ta": 1.36, "Ir": -1.18, "Ge": 0.19}, "charges_of_unlike_sites_e": {"Ir1": -0.82, "Ir2": -0.83, "Ir3": -1.53}, "mean_basin_volumes_Å3": {"Sr": 17.0, "Ta": 15.5, "Ir": 23.7, "Ge": 16.0}}, "structure": {"cell": {"a": 4.221, "c": 10.798}, "sites": [["Sr", "2g", 0, 0.5, 0.2609], ["Ta", "1a", 0, 0, 0], ["Ir", "1c", 0.5, 0.5, 0.5], ["Ir", "1d", 0, 0, 0.5], ["Ir", "2g", 0, 0.5, 0.866], ["Ge", "1b", 0.5, 0.5, 0], ["Ge", "2g", 0, 0.5, 0.6227]], "relaxed_in": "r²SCAN", "starting_structure": "a calculated one from the Alexandria database"}, "ground_state": {"method": "r²SCAN", "program": "our DFT code", "energy_above_hull_meV_per_atom": 80, "magnetic_order": "none"}, "run_times": {"this_property": ["Our DFT code, r²SCAN single point with Bader charges (10 atoms, 432 k-points): 48 s on 4 vCPUs (Intel Xeon)."]}}